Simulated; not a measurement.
{"formula": "RbVP2S7", "space_group": "C2", "property": "lattice thermal conductivity", "of": {"temperature_K": 600}, "method": {"name": "the phonons' Boltzmann equation with three-phonon, four-phonon and isotope scattering but none by spins, and wave-like tunnelling between branches, on forces from r²SCAN+rVV10", "program": "The DFT code, phono3py 4.13 and FourPhonon 1.3, with our own scripts for the force constants", "known_error": "In our test of r²SCAN near 300 K on 7 crystals with such strongly damped phonons, it was typically a factor of 1.4 from the measured value, and mostly too low. None of those was a metal or a magnet, or held hydrogen."}, "notes": ["The crystal is taken as perfectly ordered, and any mixing of its elements on one kind of site, as in a solid solution, would usually lower the conductivity, and greatly if their masses differ widely.", "The conductivity is a mean over directions, for the perfect lattice as it is at 0 K, whether or not that survives to this temperature.", "The force constants were fitted to the forces in 70 randomly displaced supercells, with Born charges found by perturbation theory with PBEsol+U, on the crystal as relaxed in that, with a U of 2.4 eV on V.", "The forces are those of the antiferromagnetic state that was calculated, at 0 K. Heat that the spins carry is left out, and so is their scattering of phonons. That scattering would lower the lattice's part, above all where the spins are disordered. In our test at 300 K, MnF₂, MnO and MnTe, and NiO and Fe₂O₃ with a U, came out at 0.7 to 1.4 times their measured conductivities, but Cr₂O₃ at 3.4 times.", "The strongest bonds set the cubic forces' share, which says little of a loosely held atom.", "The carriers' medians are weighted by the heat that each mode carries, and that of the free path needn't be the product of the other two. These medians follow whichever modes still carry the heat, so more scattering can raise them.", "The carriers' speed along a direction is only its part that way, and the figures that name no direction are of the mean.", "Branches are counted from the lowest at each wavevector.", "The phonons' mesh has 882 wavevectors, and a listed mode's share of the heat is that of all its equivalent wavevectors together. The modes nearest Γ also stand for the longer waves that the mesh misses, so their shares, and those of the lowest frequencies, depend on the mesh. The four-phonon rates are sampled at random, so the lifetime and share of a mode that is scattered mostly that way can be far off.", "Tunnelling between branches is in the conductivity, and is left out of the shares of the heat and of the medians.", "An element's sites are numbered in the order in which the structure lists them.", "The heat capacity and the diffusivity too are the vibrations' alone.", "Wavevectors q are in the reciprocal axes of the conventional cell.", "The remaining notes are on the crystal's structure and ground state.", "Without a U, the gap in r²SCAN+rVV10 of a compound with moments on an open d shell can be several times too narrow.", "r²SCAN+rVV10 can choose the wrong magnetic order, or give one to a crystal that really has none."], "caution": "Some of these results are doubtful; see the notes after them.", "values": {"conductivity_W_per_m_K": 0.54, "conductivity_by_axis_W_per_m_K": {"a": 0.84, "b": 0.49, "c": 0.29}, "principal_conductivities_W_per_m_K": [0.28, 0.49, 0.84], "isotopically_pure_conductivity_W_per_m_K": 0.54, "conductivity_in_100_nm_grains_W_per_m_K": 0.53, "conductivity_by_axis_within_one_100_nm_grain_W_per_m_K": {"a": 0.83, "b": 0.48, "c": 0.28}, "frequency_below_which_heat_is_carried_in_100_nm_grains_cm-1": {"50%": 56, "90%": 259}, "percent_of_heat_by_the_lowest_three_branches_in_100_nm_grains": 42, "lattice_thermal_diffusivity_mm2_per_s": 0.32, "isochoric_heat_capacity_MJ_per_m3_K": 1.67, "heat_carriers": {"median_free_path_nm": 1.3, "median_speed_km_per_s": 1.5, "median_lifetime_ps": 0.83, "percent_of_heat_capacity_that_carries_half_the_heat": 4.4}, "heat_carriers_along_the_best_direction": {"median_speed_km_per_s": 1.3, "median_lifetime_ps": 0.65, "percent_of_heat_capacity_that_carries_half_the_heat": 3.7}, "heat_carriers_along_the_worst_direction": {"median_speed_km_per_s": 1.1, "median_lifetime_ps": 1.3, "percent_of_heat_capacity_that_carries_half_the_heat": 0.7}, "frequency_below_which_heat_is_carried_cm-1": {"50%": 54, "90%": 259}, "percent_of_heat_by_frequency_cm-1": {"0 to 50": 46, "50 to 100": 22, "100 to 150": 8, "150 to 200": 4, "200 to 250": 7, "250 to 300": 8, "over 300": 4}, "percent_of_heat_by_branch": {"1": 13, "2": 18, "3": 12, "4": 10, "5": 6, "6": 7, "7 to 33": 33}, "modes_that_carry_the_most_heat": [{"branch": 2, "at": "q = (1/7, 0, 0)", "equivalent_wavevectors": 2, "frequency_cm-1": 16, "speed_km_per_s": 2.7, "lifetime_ps": 9.3, "percent_of_heat": 1.8}, {"branch": 2, "at": "q = (0, 1/7, 1/9)", "equivalent_wavevectors": 4, "frequency_cm-1": 18, "speed_km_per_s": 2.3, "lifetime_ps": 6.4, "percent_of_heat": 1.5}, {"branch": 2, "at": "q = (0, 1/7, 0)", "equivalent_wavevectors": 2, "frequency_cm-1": 15, "speed_km_per_s": 2.6, "lifetime_ps": 8.1, "percent_of_heat": 1.3}, {"branch": 3, "at": "q = (0, 0, 1/9)", "equivalent_wavevectors": 2, "frequency_cm-1": 19, "speed_km_per_s": 2.9, "lifetime_ps": 4.7, "percent_of_heat": 1.1}, {"branch": 2, "at": "q = (1/7, 1/7, 0)", "equivalent_wavevectors": 4, "frequency_cm-1": 21, "speed_km_per_s": 2.3, "lifetime_ps": 4.5, "percent_of_heat": 1.0}, {"branch": 1, "at": "q = (0, 1/7, 1/9)", "equivalent_wavevectors": 4, "frequency_cm-1": 16, "speed_km_per_s": 2.0, "lifetime_ps": 5.8, "percent_of_heat": 1.0}, {"branch": 4, "at": "q = (1/7, 1/7, 0)", "equivalent_wavevectors": 4, "frequency_cm-1": 36, "speed_km_per_s": 3.6, "lifetime_ps": 1.6, "percent_of_heat": 0.9}, {"branch": 1, "at": "q = (0, 0, 1/9)", "equivalent_wavevectors": 2, "frequency_cm-1": 8, "speed_km_per_s": 1.7, "lifetime_ps": 12, "percent_of_heat": 0.9}], "heat_capacity_weighted_anharmonic_linewidth_percent_of_frequency": 7.5, "that_linewidth_without_four_phonon_scattering_percent": 4.8, "cubic_forces_at_classical_thermal_displacements_percent_of_harmonic": 24, "four_phonon_percent_of_heat_carrying_phonons_scattering": 34, "tunnelling_percent_of_conductivity": 51}, "structure": {"cell": {"a": 8.589, "b": 9.572, "c": 6.431, "beta": 97.83}, "sites": [["Rb", "2a", 0, 0, 0], ["V", "2b", 0, 0.3837, 0.5], ["P", "4c", 0.198, 0.7398, 0.5851], ["S", "2b", 0, 0.875, 0.5], ["S", "4c", 0.1322, 0.5672, 0.7286], ["S", "4c", 0.1602, 0.3589, 0.2116], ["S", "4c", 0.1915, 0.221, 0.6732]], "relaxed_in": "r²SCAN+rVV10", "starting_structure": "a calculated one from the Materials Project"}, "ground_state": {"method": "r²SCAN+rVV10", "program": "dft", "energy_above_hull_meV_per_atom": 0, "magnetic_order": "antiferromagnetic"}, "notes_on_the_results": {"notes": ["The direction of the lowest principal value lies 1° from the normal to a and b.", "The conductivity would be 36% higher without four-phonon scattering, and 1% lower in the relaxation-time approximation.", "Our own correction for the longest sound waves, which phono3py's mesh samples poorly, gives 3% of the conductivity.", "The grains' walls are taken to scatter every phonon. The conductivity in grains includes 0.27 W/(m K) of tunnelling, which was calculated again with the walls' scattering added to the modes' widths. The values by axis within one grain include tunnelling.", "Tunnelling isn't calculated again for the mean values without four-phonon scattering and with one isotope of each element, but is held at 0.27 W/(m K).", "By the fitted force constants, the lowest optical mode at Γ is 23 cm⁻¹, with 61% of its kinetic energy on S (29% on S4 and 17% on S2) and 34% on Rb; and the lowest mode of the waves that double the cell, at q = (1, 0, 1/2), is 24 cm⁻¹, moving the atoms mostly along b, with 78% of its kinetic energy on Rb and 18% on S. Under 40 cm⁻¹ the fit can be off by tens of cm⁻¹, and can hide a weak instability. A mode can be low because its atoms are heavy, so these shares needn't show which atom is held most loosely.", "At 600 K its phonons are strongly damped. Heat then also shifts their frequencies, which is left out, and can change the value by a third or more.", "A separate calculation of its harmonic spectrum, by frozen waves, found no imaginary mode at its own wavevectors."]}, "run_times": {"this_property": ["Drawing of randomly displaced supercells: 2 s on 4 vCPUs (AMD EPYC).", "r²SCAN+rVV10 single point, 74 runs (spin-polarised): from 28 s (66 atoms, 6 k-points) to 2.6 min (110 atoms, 9 k-points) on 16 vCPUs (AMD EPYC), summing to 80 min.", "PBEsol+U single point, 4 runs (22 atoms, spin-polarised): from 12 s (12 k-points, light settings) to 19 s (20 k-points) on 4 vCPUs (AMD EPYC), summing to 66 s.", "PBEsol+U single point (22 atoms, 84 k-points, spin-polarised): 17 s on 16 vCPUs (AMD EPYC).", "PBEsol+U search for the lowest filling of the orbitals, 2 runs (22 atoms, 6 k-points, spin-polarised, light settings): 10 to 35 s each on 4 vCPUs (AMD EPYC).", "PBEsol+U relaxation (22 atoms, 20 k-points, spin-polarised, 7 steps): 18 s on 16 vCPUs (AMD EPYC).", "PBEsol+U single point with band energies, 2 runs (22 atoms, 84 k-points, spin-polarised): 16 s (bands at 16 k-points) and 35 s (bands at 57 k-points) on 16 vCPUs (AMD EPYC).", "PBEsol+U DFPT permittivity and Born charges with their ground state (22 atoms, 54 k-points, further k-points of its own for the field's response, spin-polarised): 1.8 min on 16 vCPUs (AMD EPYC).", "phono3py and FourPhonon, phonon Boltzmann transport with three-phonon scattering and randomly sampled four-phonon processes, after a fit of force constants to given forces (11 atoms, 882 three-phonon q-points): 7.5 min on 16 vCPUs (Intel Xeon).", "Together these used 24 vCPU-hours."]}}